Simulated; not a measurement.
{"series": "Capture at the (0/-1) level of S_N in wurtzite GaN, alone and with a neighbouring defect", "what_changes": "the neighbour", "about": "These values are gathered from the members' own records, and the series may have further members that aren't given here. A pair of members is compared in the methods that have both. The methods disagree on it if two put it in opposite orders, each by more than any stated margin, and it's otherwise too close to tell if one is within that margin. Signs are counted likewise. A percentage is null where the mean size is within the margin. Agreement between methods doesn't show that they're right.", "quantities": [{"quantity": "the level above the valence band, in eV", "methods_and_checks": ["DFT, in supercells of 120 to 224 sites, with the screened hybrid HSE06, r²SCAN with 1/ε∞ of exact exchange (DD-r²SCAN), the middle-range hybrid HISS and plain r²SCAN. Each has its own band edges and its own curves, along the line between the two charges' minima. A small v is a vacancy. HSE06's levels passed their lab check, missing 55 measured ones, mostly in Si, Ge and GaN, by 0.13 eV on average (10% of the gap), while HISS's and r²SCAN's failed it. HSE06's differences within a host missed by 0.14 eV, nearly their own mean size, its only three in oxides were about 0.4 eV too shallow, and no gate oxide or silicon nitride was checked."], "members": [{"member": "S_N–v_Ga", "HSE06": 1.51, "DD-r²SCAN": 1.82, "HISS": 1.95, "r²SCAN": 1.02}, {"member": "Li_Ga–S_N", "DD-r²SCAN": 1.09, "HISS": 1.22, "r²SCAN": 0.35}]}, {"quantity": "the mean of the two charges' relaxation energies, in eV", "methods_and_checks": ["DFT, in supercells of 120 to 224 sites, with the screened hybrid HSE06, r²SCAN with 1/ε∞ of exact exchange (DD-r²SCAN), the middle-range hybrid HISS and plain r²SCAN. Each has its own band edges and its own curves, along the line between the two charges' minima. A small v is a vacancy. These missed their lab check: 20 in HSE06, mostly in GaN, were too large by 0.17 eV on average (53% of their mean), as an offset and not a factor, though changes within a host were good to 28%."], "members": [{"member": "S_N–v_Ga", "HSE06": 0.61, "DD-r²SCAN": 0.64, "r²SCAN": 0.41}, {"member": "Li_Ga–S_N", "note": "HSE06's and r²SCAN's rest on an extended curve.", "HISS": 0.81, "r²SCAN": 0.38}]}, {"quantity": "the classical barrier to capturing an electron, in eV, where the level is in the gap and the curves give one under 2.5", "methods_and_checks": ["DFT, in supercells of 120 to 224 sites, with the screened hybrid HSE06, r²SCAN with 1/ε∞ of exact exchange (DD-r²SCAN), the middle-range hybrid HISS and plain r²SCAN. Each has its own band edges and its own curves, along the line between the two charges' minima. A small v is a vacancy. These missed their lab check: half of 16 in HSE06 were 0.12 to 2.3 eV where the measured activation energy is under 0.09, so a high one doesn't show that the real capture is slow."], "members": [{"member": "S_N–v_Ga", "note": "HSE06's, DD-r²SCAN's, HISS's and r²SCAN's rest on an extended curve."}, {"member": "Li_Ga–S_N"}]}, {"quantity": "the classical barrier to capturing a hole, in eV, where the level is in the gap and the curves give one under 2.5", "methods_and_checks": ["DFT, in supercells of 120 to 224 sites, with the screened hybrid HSE06, r²SCAN with 1/ε∞ of exact exchange (DD-r²SCAN), the middle-range hybrid HISS and plain r²SCAN. Each has its own band edges and its own curves, along the line between the two charges' minima. A small v is a vacancy. These missed their lab check: half of 16 in HSE06 were 0.12 to 2.3 eV where the measured activation energy is under 0.09, so a high one doesn't show that the real capture is slow."], "members": [{"member": "S_N–v_Ga", "note": "HSE06's, DD-r²SCAN's and HISS's rest on an extended curve. In r²SCAN the carrier moves to other atoms on the way to the valence band, and the curves follow it."}, {"member": "Li_Ga–S_N", "note": "HSE06's, DD-r²SCAN's, HISS's and r²SCAN's rest on an extended curve.", "HSE06": 0.02, "DD-r²SCAN": 0.09, "HISS": 0.08, "r²SCAN": 0.0}]}]}